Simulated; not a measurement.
{"formula": "Pb2GaSbS5", "space_group": "Cmc2_1", "property": "relaxed structure and formation energy", "method": {"name": "r²SCAN", "program": "dft", "known_error": "On compounds other than oxides and halides in our tests, it missed measured formation enthalpies by 0.06 eV per atom and volumes by 1.6% on average. Its competing phases and elements may have used any of our builds. Put on one zero, their energies agreed within 0.13 meV per atom in nine of ten, but about one magnetic run in fifty ended in another state."}, "notes": ["The values with spin–orbit coupling rest on a further run, with no atom moved. All the others leave it out. In our tests on four compounds of Pb, formation energies lay 0.12 eV per atom below measured enthalpies on average without the coupling, and 0.03 below with it.", "The hull is built from a list of measured and predicted phases of these elements, in the same method. Most of those were relaxed by a learned potential and then loosely by DFT, which in a few left the potential's cell as it was.", "Without spin–orbit coupling, which lowers free atoms of Tl, Pb, Bi and Po, the cohesive energy is too high.", "A label such as Pb1 counts that element's sites, in the structure's order.", "Our list of phases has no other structure of this formula, so none was compared.", "Without spin–orbit coupling, the gap in r²SCAN of a compound of Pb, Bi or Po can be far wider than the real one, as it is in PbTe and Bi₂Te₃.", "With spin–orbit coupling a gap in r²SCAN is usually too narrow, so it needn't be nearer the real one than the gap without."], "caution": "Some of these results are doubtful; see the notes after them.", "structure": {"cell": {"a": 3.924, "b": 17.78, "c": 12.545}, "sites": [["Pb", "4a", 0, 0.1274, 0], ["Pb", "4a", 0, 0.1135, 0.3492], ["Ga", "4a", 0, 0.452, 0.2739], ["Sb", "4a", 0, 0.2003, 0.6467], ["S", "4a", 0, 0.0098, 0.6853], ["S", "4a", 0, 0.2886, 0.0047], ["S", "4a", 0, 0.3272, 0.3144], ["S", "4a", 0, 0.3379, 0.6683], ["S", "4a", 0, 0.4863, 0.9309]], "relaxed_in": "r²SCAN", "before_relaxation": {"source": "a calculated one from the Alexandria database", "space_group": "Cmc2_1", "cell": {"a": 3.923, "b": 17.764, "c": 12.519}, "sites": [["Pb", "4a", 0, 0.1198, 0], ["Pb", "4a", 0, 0.1243, 0.3558], ["Ga", "4a", 0, 0.4478, 0.2512], ["Sb", "4a", 0, 0.2052, 0.6508], ["S", "4a", 0, 0.033, 0.6494], ["S", "4a", 0, 0.2876, 0.0028], ["S", "4a", 0, 0.3231, 0.3098], ["S", "4a", 0, 0.3492, 0.6688], ["S", "4a", 0, 0.4885, 0.9074]]}}, "values": {"formation_energy_eV_per_atom": -0.607, "energy_above_hull_meV_per_atom": 25, "cohesive_energy_eV_per_atom": 3.47, "band_gap_eV": 1.41, "gap_is_direct": false, "least_direct_gap_eV": 1.59, "density_g_per_cm3": 5.81, "volume_Å3_per_atom": 24.31, "magnetic_order": "none", "formation_energy_with_spin_orbit_eV_per_atom": -0.549, "band_gap_with_spin_orbit_eV": 1.14, "least_direct_gap_with_spin_orbit_eV": 1.39, "dimensions_of_bonding": 3, "is_polar": true, "nearest_neighbours_Å": {"Ga–S": 2.25, "Sb–S": 2.46, "Pb–S": 2.84}, "neighbours": {"Pb1": "8 S at 2.87 to 3.37 Å", "Pb2": "7 S at 2.84 to 3.27 Å [1 more S at 3.82 Å]", "Ga": "4 S (1 at 2.25, 1 at 2.28 and 2 at 2.36 Å) [GaS₄ tetrahedron, angles 106 to 113°]", "Sb": "5 S (1 at 2.46, 2 at 2.66 and 2 at 2.92 Å) [SbS₅ square pyramid; 1 more S at 3.42 Å]", "S1": "2 Ga at 2.36 Å (113° apart) and 2 Pb at 3.01 and 3.37 Å", "S2": "2 Sb at 2.66 Å and 3 Pb (1 at 2.87 and 2 at 3.27 Å)", "S3": "1 Ga at 2.28 Å, 2 Sb at 2.92 Å and 2 Pb at 3.15 Å", "S4": "1 Sb at 2.46 Å and 4 Pb (2 at 2.95 and 2 at 3.12 Å)", "S5": "1 Ga at 2.25 Å and 4 Pb (2 at 2.84 and 2 at 3.30 Å)"}, "shortest_distances_of_other_pairs_Å": {"Pb–Ga": 3.6, "Ga–Sb": 3.71, "Pb–Pb": 3.92, "Ga–Ga": 3.92, "Sb–Sb": 3.92}, "lowest_mixture_of_other_formulas": [{"formula": "Pb5Sb4S11", "space_group": "P2_1/c", "share_of_atoms": 0.556, "formation_energy_eV_per_atom": -0.499, "structure_is_from": "the Materials Project"}, {"formula": "PbGa2S4", "space_group": "Fddd", "share_of_atoms": 0.389, "formation_energy_eV_per_atom": -0.817, "structure_is_from": "the Materials Project"}, {"formula": "PbS", "space_group": "Fm-3m", "share_of_atoms": 0.056, "formation_energy_eV_per_atom": -0.666, "structure_is_from": "the Materials Project"}], "energy_above_that_mixture_meV_per_atom": 25}, "notes_on_the_results": {"notes": ["DFT reaches this structure both by itself and after a learned potential has taken the relaxation's first steps. No distortion of lower symmetry was looked for, except any that an order of spins or orbitals brings, so the crystal may be unstable against one.", "The crystal's relaxation moved far from the starting structure.", "Through its 8 S, Pb1 shares faces with 3 Pb, edges with 1 Pb, 2 Ga and 3 Sb, and corners with 6 Pb, 2 Ga and 2 Sb. Through its 7 S, Pb2 shares faces with 3 Pb, edges with 1 Pb, 2 Ga and 1 Sb, and corners with 6 Pb and 4 Sb. Through its 4 S, Ga shares edges with 4 Pb, and corners with 2 Pb, 2 Ga (Ga–S–Ga 113°) and 2 Sb. Through its 5 S, Sb shares edges with 4 Pb and 2 Sb, and corners with 6 Pb and 2 Ga.", "The formation energy is relative to fcc Pb, α-Ga, rhombohedral Sb and orthorhombic S₈.", "No moments survive from a start with parallel spins.", "The band gap is indirect, from a point near k = (0.2, 1, 0) to Γ. The least direct gap lies at Γ. Here k is in the reciprocal axes of the conventional cell."]}, "run_times": {"relaxation_and_ground_state": ["The learned potential PET-MAD, first guess at the structure, which DFT may not use (18 atoms): 12 s on 4 vCPUs (AMD EPYC).", "r²SCAN single point, 3 runs (18 atoms): from 17 s (20 k-points) to 46 s (24 k-points, spin-polarised) on 4 vCPUs (Intel Xeon), summing to 91 s.", "r²SCAN relaxation, 3 runs (18 atoms): from 26 s (20 k-points, 5 steps) to 66 s (24 k-points, 10 steps) on 4 vCPUs (Intel Xeon), summing to 2.6 min.", "r²SCAN relaxation (18 atoms, 120 k-points, 2 steps): 17 s on 16 vCPUs (Intel Xeon).", "r²SCAN single point with band energies (18 atoms, 24 k-points, bands at 49 k-points): 17 s on 16 vCPUs (Intel Xeon).", "r²SCAN single point with band energies, 3 runs (18 atoms, 24 k-points): from 17 s (bands at 8 k-points) to 34 s (bands at 23 k-points) on 4 vCPUs (Intel Xeon), summing to 72 s.", "r²SCAN+SOC single point with band energies, 2 runs (18 atoms, 20 k-points): 27 s (with a search for the band edges over many further k-points) and 44 s (bands at 13 k-points) on 16 vCPUs (Intel Xeon).", "Together these used 50 vCPU-minutes."]}}